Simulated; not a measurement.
{"formula": "YInTeO6", "space_group": "P-31c", "property": "dielectric response", "method": {"name": "r²SCAN perturbation theory, at 0 K", "program": "dft", "known_error": "In our tests against measurements, in r²SCAN, electronic permittivities of main-group and closed-shell compounds were typically 4% too high (65 crystals), and static ones under 20 were 4% off (85, mostly measured at room temperature)."}, "notes": ["The indices and the reflectance, at normal incidence, hold well below the gap and above the vibrations, and the polarisability is by Clausius and Mossotti's relation. A single permittivity is a mean over directions, and the single index and the reflectance follow from the mean electronic permittivity. The principal indices are listed lowest first, and the birefringence is their spread.", "Tensors have x along a and y in the plane of a and b, and a Born tensor is that of the atom at its site's listed position, with a row for each direction of the field.", "The listed frequencies are harmonic, at Γ and transverse, with each degenerate set given once. Stability away from Γ wasn't calculated.", "The values leave out spin–orbit coupling.", "The remaining notes are on the crystal's structure and ground state.", "The gap in r²SCAN is typically 20 to 30% too narrow, by our tests."], "structure": {"cell": {"a": 5.349, "c": 9.566}, "sites": [["Y", "2b", 0, 0, 0], ["In", "2c", "1/3", "2/3", 0.25], ["Te", "2d", "2/3", "1/3", 0.25], ["O", "12i", 0.0329, 0.3704, 0.6363]], "relaxed_in": "r²SCAN", "starting_structure": "a calculated one from the Alexandria database"}, "values": {"static_permittivity": 12.2, "electronic_permittivity": 3.69, "ionic_permittivity": 8.55, "refractive_index": 1.92, "principal_refractive_indices": [1.853, 1.955, 1.955], "birefringence": 0.102, "reflectance_below_the_gap": 0.099, "electronic_polarisability_Å3_per_formula_unit": 13.4, "static_permittivity_tensor": [[12.4, 0, 0], [0, 12.4, 0], [0, 0, 12.0]], "electronic_permittivity_tensor": [[3.82, 0, 0], [0, 3.82, 0], [0, 0, 3.43]], "born_charges_e": [{"site": "Y", "mean": 4.22, "tensor": [[4.07, -0.27, 0], [0.27, 4.07, 0], [0, 0, 4.54]]}, {"site": "In", "mean": 3.21, "tensor": [[3.61, 0, 0], [0, 3.61, 0], [0, 0, 2.4]]}, {"site": "Te", "mean": 5.09, "tensor": [[5.45, 0, 0], [0, 5.45, 0], [0, 0, 4.36]]}, {"site": "O", "mean": -2.09, "tensor": [[-2.03, -0.2, 0.13], [-0.14, -2.35, -0.71], [0.22, -0.79, -1.88]]}], "infrared_active_frequencies_cm-1": [111, 146, 164, 178, 188, 265, 292, 327, 408, 450, 497, 568, 604, 638], "permittivity_that_each_adds": [0.43, 0.21, 1.4, 1.6, 0.24, 1.28, 0.12, 0.3, 0.8, 0.62, 0.98, 0.05, 0.27, 0.25], "other_optical_frequencies_cm-1": [99, 100, 138, 221, 224, 284, 323, 337, 344, 380, 424, 505, 510, 554, 563, 585, 645, 709, 712, 722], "highest_polar_longitudinal_frequency_cm-1": 726}, "ground_state": {"method": "r²SCAN", "program": "dft", "energy_above_hull_meV_per_atom": 34, "magnetic_order": "none"}, "notes_on_the_results": {"notes": ["Of the 8.55 that the ions add to the mean permittivity, 1.60 comes from the vibration at 178 cm⁻¹ (kinetic energy 79% Y and 11% In), 1.40 from that at 164 cm⁻¹ (62% Y, 25% O and 13% In) and 1.28 from that at 265 cm⁻¹ (44% O, 41% In and 12% Te). The lowest vibration that adds 0.1 or more is at 111 cm⁻¹ (53% In, 29% Te and 18% O), and adds 0.43. The polar vibrations' mean frequency, weighted by what each adds and taken over inverse squares, is 212 cm⁻¹.", "The lowest optical vibration's kinetic energy is 93% In, and the highest one's 85% O and 14% Te.", "The structure's symmetry forbids piezoelectricity."]}, "run_times": {"this_property": ["r²SCAN DFPT Γ-point phonons, permittivity and Born charges with their ground state (18 atoms, 48 k-points, further k-points of its own for the field's response): 28 s on 16 vCPUs (AMD EPYC)."]}}